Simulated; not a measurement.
{"formula": "NaPdPS4", "space_group": "I4/mcm", "property": "phonon spectrum", "method": {"name": "harmonic phonons by finite displacements in r²SCAN", "program": "The DFT code for the forces and phonopy 4.13 for the interpolation, with our own scripts for the force constants and sums", "known_error": "In our tests of r²SCAN on insulators without moments, the highest optical frequency at Γ, without any longitudinal shift, was typically 1.3% from the measured one (91 crystals) and the entropy at 298 K 1.2% (62), with nine in ten within about 6 and 4%, but one soft polar mode was 30% too low."}, "notes": ["The force constants are from frozen waves at 4 distinct wavevectors, on a superlattice that is at least 14 Å across.", "The LO–TO splitting is from Born charges and ε∞ found by perturbation theory with r²SCAN.", "The optical frequencies at Γ are without the shift of the longitudinal modes.", "The sums over the modes are given whether or not the crystal survives to each temperature, and leave out anharmonicity and thermal expansion.", "An instability between the calculated wavevectors could be missed, as could a weak one to a uniform strain.", "The Debye temperature is that of a Debye spectrum with the same mean frequency, and can lie far from the usual one, which rests on the sound waves.", "The dispersion's lines are in the reciprocal axes of the conventional cell, and run from Γ up to the wave that doubles the primitive cell. A point with * is interpolated, which is least sure for the lowest branches, and can make a real mode imaginary. At ζ = 0 the longitudinal modes have their shift for that direction.", "Wavevectors q are in the reciprocal axes of the conventional cell.", "The remaining notes are on the crystal's structure and ground state.", "The gap in r²SCAN is typically 20 to 30% too narrow, by our tests."], "structure": {"cell": {"a": 7.35, "c": 12.362}, "sites": [["Na", "4a", 0, 0, 0.25], ["Pd", "4d", 0, 0.5, 0], ["P", "4b", 0, 0.5, 0.25], ["S", "16l", 0.1497, 0.6497, 0.1415]], "relaxed_in": "r²SCAN", "starting_structure": "a measured one from the Crystallography Open Database"}, "values": {"has_imaginary_modes": false, "highest_frequency_cm-1": 612, "optical_frequencies_at_gamma_cm-1": [64, 66, 66, 78, 83, 83, 100, 103, 103, 118, 122, 122, 140, 152, 152, 155, 167, 201, 206, 206, 239, 239, 270, 289, 298, 301, 301, 313, 313, 336, 348, 413, 415, 537, 537, 543, 543, 581, 583], "highest_longitudinal_frequency_at_gamma_cm-1": 612, "frequencies_at_zone_boundary_cm-1": {"q = (0, 0, 1)": [31, 31, 56, 58, 58, 64, 77, 78, 78, 82, 118, 118, 127, 130, 130, 146, 146, 154, 157, 168, 199, 212, 212, 239, 239, 270, 285, 285, 314, 318, 329, 330, 330, 342, 413, 417, 533, 533, 544, 544, 567, 612], "q = (1/2, 1/2, 0)": [33, 40, 56, 60, 62, 75, 75, 80, 81, 92, 97, 114, 126, 130, 135, 145, 146, 154, 163, 168, 201, 203, 214, 236, 241, 270, 285, 292, 302, 313, 322, 326, 331, 346, 413, 416, 537, 541, 542, 542, 573, 594], "q = (1/2, 0, 1/2)": [44, 44, 55, 55, 71, 71, 87, 87, 101, 101, 105, 105, 114, 114, 126, 126, 138, 138, 161, 161, 216, 216, 235, 235, 245, 245, 293, 293, 303, 303, 328, 328, 338, 338, 414, 414, 539, 539, 542, 542, 587, 587]}, "dispersion_cm-1": {"(ζ, 0, 0)": {"ζ = 0": [0, 0, 0, 64, 66, 67, 78, 83, 83, 100, 103, 118, 118, 122, 122, 140, 152, 155, 163, 167, 201, 206, 206, 239, 244, 270, 289, 298, 301, 301, 313, 314, 336, 348, 413, 415, 537, 543, 543, 543, 581, 583], "ζ = 1/2*": [39, 41, 52, 63, 67, 73, 73, 74, 77, 87, 115, 115, 118, 122, 134, 140, 149, 157, 163, 165, 199, 209, 209, 238, 241, 269, 284, 287, 310, 315, 318, 320, 334, 346, 413, 415, 538, 540, 541, 545, 573, 595], "ζ = 1": [31, 31, 56, 58, 58, 64, 77, 78, 78, 82, 118, 118, 127, 130, 130, 146, 146, 154, 157, 168, 199, 212, 212, 239, 239, 270, 285, 285, 314, 318, 329, 330, 330, 342, 413, 417, 533, 533, 544, 544, 567, 612]}, "(ζ, ζ, 0)": {"ζ = 0": [0, 0, 0, 64, 66, 67, 78, 83, 83, 100, 103, 118, 118, 122, 122, 140, 152, 155, 163, 167, 201, 206, 206, 239, 244, 270, 289, 298, 301, 301, 313, 314, 336, 348, 413, 415, 537, 543, 543, 543, 581, 583], "ζ = 1/4*": [21, 28, 46, 62, 70, 71, 74, 80, 84, 89, 108, 110, 123, 125, 129, 139, 152, 159, 160, 167, 200, 205, 210, 239, 241, 269, 285, 293, 302, 313, 315, 318, 335, 347, 413, 415, 540, 540, 542, 543, 577, 588], "ζ = 1/2": [33, 40, 56, 60, 62, 75, 75, 80, 81, 92, 97, 114, 126, 130, 135, 145, 146, 154, 163, 168, 201, 203, 214, 236, 241, 270, 285, 292, 302, 313, 322, 326, 331, 346, 413, 416, 537, 541, 542, 542, 573, 594]}, "(0, 0, ζ)": {"ζ = 0": [0, 0, 0, 64, 66, 66, 80, 83, 83, 100, 103, 103, 118, 122, 122, 140, 152, 152, 155, 167, 201, 206, 206, 239, 239, 279, 298, 301, 301, 313, 313, 315, 336, 348, 413, 415, 537, 537, 543, 543, 583, 612], "ζ = 1/2*": [18, 18, 62, 62, 65, 77, 90, 90, 96, 97, 102, 108, 108, 111, 127, 127, 142, 142, 152, 162, 216, 216, 235, 235, 241, 252, 292, 292, 304, 321, 324, 324, 338, 341, 414, 415, 535, 535, 544, 544, 576, 612], "ζ = 1": [31, 31, 56, 58, 58, 64, 77, 78, 78, 82, 118, 118, 127, 130, 130, 146, 146, 154, 157, 168, 199, 212, 212, 239, 239, 270, 285, 285, 314, 318, 329, 330, 330, 342, 413, 417, 533, 533, 544, 544, 567, 612]}}, "density_of_states": {"bin_width_cm-1": 40, "percent_of_modes": [3, 14, 14, 14, 3, 11, 3, 11, 9, 0, 5, 0, 0, 10, 4, 1]}, "mean_frequency_cm-1": 240, "mean_frequency_by_element_cm-1": {"Na": 106, "Pd": 152, "P": 408, "S": 253}, "debye_temperature_of_the_mean_frequency_K": 460, "widest_gap_cm-1": 116, "branch_groups": [{"branches": 20, "range_cm-1": [0, 168], "kinetic_energy_percent": {"S": 45, "Na": 30, "Pd": 20}}, {"branches": 14, "range_cm-1": [199, 348], "kinetic_energy_percent": {"S": 77, "Pd": 14}}, {"branches": 2, "range_cm-1": [413, 417], "kinetic_energy_percent": {"S": 100}}, {"branches": 4, "range_cm-1": [533, 545], "kinetic_energy_percent": {"P": 61, "S": 39}}, {"branches": 2, "range_cm-1": [567, 612], "kinetic_energy_percent": {"P": 63, "S": 37}}], "zero_point_energy_meV_per_atom": 44.6, "vibrational_free_energy_meV_per_atom": {"50 K": 44, "100 K": 40, "200 K": 23, "298 K": -3, "600 K": -124, "1000 K": -342}, "vibrational_entropy_J_per_K_mol_atoms": {"50 K": 4.0, "100 K": 10.6, "200 K": 21.7, "298 K": 29.8, "600 K": 45.9, "1000 K": 58.3}, "isochoric_heat_capacity_J_per_K_mol_atoms": {"50 K": 6.6, "100 K": 12.7, "200 K": 19.0, "298 K": 21.6, "600 K": 24.0, "1000 K": 24.6}, "isochoric_specific_heat_at_298_K_J_per_g_K": 0.525, "mean_on_site_force_constant_N_per_m": {"Na": 17, "Pd": 216, "P": 373, "S": 161}, "rms_displacement_along_one_axis_at_298_K_Å": {"Na": 0.209, "Pd": 0.124, "P": 0.124, "S": 0.14}, "rms_displacement_along_one_axis_at_0_K_Å": {"Na": 0.089, "Pd": 0.043, "P": 0.05, "S": 0.058}, "rms_displacement_by_axis_at_298_K_Å": {"Na": {"c": 0.25, "perpendicular to c": 0.185}, "Pd": {"c": 0.084, "perpendicular to c": 0.139}, "P": {"c": 0.091, "perpendicular to c": 0.138}, "S": {"c": 0.104, "perpendicular to c": 0.155}}}, "ground_state": {"method": "r²SCAN", "program": "dft", "energy_above_hull_meV_per_atom": 0, "magnetic_order": "none"}, "notes_on_the_results": {"notes": ["The zone's boundary is listed only where a wave doubles the cell. The softest mode there has 65% of its kinetic energy on S, 19% on Na and 16% on P, and moves the atoms mostly perpendicular to c. Na moves furthest."]}, "run_times": {"this_property": ["r²SCAN single point (14 atoms, 128 k-points): 18 s on 4 vCPUs (AMD EPYC).", "r²SCAN single point, 33 runs: from 14 s (14 atoms, 128 k-points) to 38 s (28 atoms, 64 k-points) on 16 vCPUs (AMD EPYC), summing to 14 min.", "r²SCAN DFPT permittivity and Born charges with their ground state (14 atoms, 75 k-points, further k-points of its own for the field's response): 21 s on 16 vCPUs (AMD EPYC).", "phonopy, phonon spectrum and thermal properties from given force constants (14 atoms): 3 s on 4 vCPUs (AMD EPYC).", "phonopy, phonon density of states from given force constants (14 atoms): 2 s on 4 vCPUs (AMD EPYC).", "phonopy, phonon dispersion from given force constants (14 atoms): 2 s on 4 vCPUs (AMD EPYC).", "Together these used 4.0 vCPU-hours."]}}